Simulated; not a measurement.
{"formula": "Cs2BiBr5", "space_group": "Pnma", "property": "band gap", "method": {"name": "HSE06, without phonons or spin–orbit coupling, but for the values that name the coupling", "program": "dft", "known_error": "In our tests on 56 compounds of Tl, Pb or Bi, HSE06 without spin–orbit coupling missed the measured gap by 0.5 eV on average, and was usually too wide."}, "notes": ["HSE06's band edges were sought on its k-mesh, at points where the ground state's bands lie at or near their edges, and where its own levels pointed to a narrower gap. So a place that symmetry doesn't fix is usually taken from those bands, and is only rough.", "The change that spin–orbit coupling makes to the gap is from HSE06 made self-consistent with it.", "In our tests on 16 gaps under 4 eV, HSE06 with the coupling was 0.2 eV narrower than measured on average, and it can be 1 eV narrower in an ionic crystal.", "Coordinates of k are in the reciprocal axes of the conventional cell."], "caution": "The crystal's structure or ground state is in some doubt; see the notes after the results.", "structure": {"cell": {"a": 13.852, "b": 9.612, "c": 8.883}, "sites": [["Cs", "8d", 0.1668, 0.0106, 0.0849], ["Bi", "4c", 0.0004, 0.25, 0.5538], ["Br", "4c", 0.0169, 0.25, 0.8939], ["Br", "4c", 0.1863, 0.25, 0.4062], ["Br", "4c", 0.3019, 0.25, 0.8644], ["Br", "8d", 0.0594, 0.552, 0.6711]], "relaxed_in": "r²SCAN+rVV10", "starting_structure": "a calculated one from the Alexandria database"}, "values": {"band_gap_eV": 3.88, "gap_type": "direct", "valence_top_at": "near k = (0, 0.43, 0.5)", "conduction_bottom_at": "near k = (0, 0.43, 0.5)", "least_direct_gap_eV": 3.88, "band_gap_with_spin_orbit_eV": 3.0, "least_direct_gap_with_spin_orbit_eV": 3.0}, "ground_state": {"method": "r²SCAN+rVV10", "program": "dft", "energy_above_hull_meV_per_atom": 25, "band_gap_eV": 3.35, "band_gap_with_spin_orbit_eV": 2.51, "magnetic_order": "none"}, "notes_on_the_results": {"notes": ["The valence bands are as high at a point near k = (0.35, 0.38, 0.49), to within 0.01 eV.", "The remaining notes are on the crystal's structure and ground state.", "The ground state's band edges weren't searched for again with spin–orbit coupling, so its gap with that may be too wide."]}, "run_times": {"this_property": ["HSE06 single point with band energies, 2 runs (32 atoms, 4 k-points): 4.6 min (bands at 2 k-points) and 4.7 min (bands at 3 k-points) on 32 vCPUs (AMD EPYC).", "HSE06+SOC single point with band energies (32 atoms, 4 k-points, bands at 2 k-points): 35 min on 32 vCPUs (AMD EPYC).", "Together these used 24 vCPU-hours."]}}